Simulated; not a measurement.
{"formula": "NdScO3", "space_group": "Pnma", "property": "an insulator's band gap by Slater's half-occupation idea, a semilocal stand-in for GW", "method": {"name": "the DFT-1/2 method, starting from the crystal as relaxed in r²SCAN", "program": "VASP 6.6.1; Quantum ESPRESSO 7.5 for the free atoms' tabulated potentials", "run_in": "PBEsol-1/2", "in_general": "Ferreira, Marques and Teles's method (2008) adds to PBEsol the change in an atom's potential on losing half an electron, cut off to give the widest gap. It is self-consistent, without spin–orbit coupling. Against Tran and Blaha's measured gaps (2017), ours average 0.3 eV too wide for 32 semiconductors (at worst 1.0), and too narrow for five wide-gap oxides (0.5), seven wide-gap halides (1.0), and copper(I) oxide and halides (0.9). Quantum ESPRESSO's atomic code gives that change in the potential, and VASP the levels. Our own scripts trim the change, add it to the PAW data, choose the shells and radii, and find the band edges.", "caveats": ["Its base functional and its rule for d shells were kept here partly because the alternatives overshot measured gaps further, and this crystal may have been among those compared.", "Our PAW files hold the 4f electrons of Nd in the core, as those of a trivalent ion, so its 4f moments and levels are left out unless a method treats that shell by name."]}, "values": {"band_gap_in_PBEsol-1/2_in_eV": 6.54, "excess_of_the_least_direct_gap_over_the_band_gap_in_PBEsol-1/2_in_eV": 0.01}, "structure": {"cell": {"a": 5.8, "b": 8.02, "c": 5.579}, "sites": [["Nd", "4c", 0.0562, 0.25, 0.4844], ["Sc", "4a", 0, 0, 0], ["O", "4c", 0.4602, 0.25, 0.6081], ["O", "8d", 0.2002, 0.5572, 0.6991]], "relaxed_in": "r²SCAN", "starting_structure": "a measured one from the Crystallography Open Database"}, "notes_on_the_results": {"notes": ["Band gap in PBEsol-1/2, by VASP, on the structure that r²SCAN gave: 6.54 eV, indirect, from a point near k = (0.14, 0, 0.25) to Γ. The least direct gap is 6.55 eV, at Γ. Here k is in the reciprocal axes of the conventional cell.", "In plain PBEsol, the valence top's projection on the atoms' orbitals is 95% O p. Half an electron was taken from O 2p.", "The radius was scanned on a coarser k-mesh, where plain PBEsol gives a gap of 4.32 eV. With O 2p's potential cut off at 1.24, 1.45 and 1.70 Å, the gap is 6.19, 6.52 and 6.41 eV, so 1.51 Å was taken, at the peak of a curve through those.", "With the correction, the projection is 96% O p at the valence top, and 78% Sc d and 15% Nd d at the conduction bottom.", "Band gap in r²SCAN itself, by our DFT code in the ground state: 4.92 eV, direct, at Γ."]}, "run_times": {"this_calculation": ["VASP, PBEsol-1/2 ground state and band-edge search, with the coarser runs that choose the correction (20 atoms, 36 k-points): 7.4 min on 16 vCPUs (Intel Xeon)."]}}